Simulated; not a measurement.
{"formula": "Hf4Ru3Pd", "space_group": "Pmmm", "property": "relaxed structure and formation energy", "method": {"name": "r²SCAN", "program": "dft", "known_error": "On alloys and other crystals with few anions or none in our tests, it missed measured formation enthalpies by 0.05 eV per atom and volumes by 1.5% on average. Its competing phases and elements may have used any of our builds. Put on one zero, their energies agreed within 0.13 meV per atom in nine of ten, but about one magnetic run in fifty ended in another state."}, "notes": ["A learned potential took the relaxation's first steps, and DFT finished it. No distortion of lower symmetry was looked for, except any that an order of spins or orbitals brings, so the crystal may be unstable against one.", "The values with spin–orbit coupling rest on a further run, with no atom moved. All the others leave it out.", "The hull is built from a list of measured and predicted phases of these elements, in the same method. Most of those were relaxed by a learned potential and then loosely by DFT, which in a few left the potential's cell as it was.", "In our tests the cohesive energies of 22 transition metals missed by 0.4 eV per atom on average, and a compound carries its elements' errors in proportion.", "The states at the Fermi level are averaged over about 0.1 eV.", "A label such as Hf1 counts that element's sites, in the structure's order.", "The formation energy is relative to hcp Hf, hcp Ru and fcc Pd (ferromagnetic in r²SCAN, unlike the real metal; the moments lower that metal by about 10 meV per Pd atom).", "Our list of phases has no other structure of this formula, so none was compared."], "structure": {"cell": {"a": 3.227, "b": 4.617, "c": 9.209}, "sites": [["Hf", "1a", 0, 0, 0], ["Hf", "1c", 0, 0, 0.5], ["Hf", "2r", 0, 0.5, 0.2444], ["Ru", "1f", 0.5, 0.5, 0], ["Ru", "2s", 0.5, 0, 0.2491], ["Pd", "1h", 0.5, 0.5, 0.5]], "relaxed_in": "r²SCAN", "before_relaxation": {"source": "a calculated one from the Alexandria database", "space_group": "Pmmm", "cell": {"a": 3.225, "b": 4.647, "c": 9.268}, "sites": [["Hf", "1a", 0, 0, 0], ["Hf", "1c", 0, 0, 0.5], ["Hf", "2r", 0, 0.5, 0.2441], ["Ru", "1f", 0.5, 0.5, 0], ["Ru", "2s", 0.5, 0, 0.2488], ["Pd", "1h", 0.5, 0.5, 0.5]]}}, "values": {"formation_energy_eV_per_atom": -0.762, "energy_above_hull_meV_per_atom": 57, "cohesive_energy_eV_per_atom": 6.82, "band_gap_eV": 0.0, "states_at_fermi_level_per_eV_per_atom": 0.63, "unenhanced_sommerfeld_coefficient_mJ_per_K2_per_mol_of_atoms": 1.49, "density_g_per_cm3": 13.6, "volume_Å3_per_atom": 17.15, "magnetic_order": "none", "formation_energy_with_spin_orbit_eV_per_atom": -0.77, "band_gap_with_spin_orbit_eV": 0.0, "states_at_fermi_level_with_spin_orbit_per_eV_per_atom": 0.64, "dimensions_of_bonding": 3, "is_polar": false, "nearest_neighbours_Å": {"Hf–Ru": 2.77, "Hf–Pd": 2.82}, "neighbours": {"Hf1": "8 Ru (4 at 2.80 and 4 at 2.82 Å) and 6 Hf (4 at 3.22 and 2 at 3.23 Å)", "Hf2": "4 Pd at 2.82 Å, 4 Ru at 2.82 Å and 6 Hf (2 at 3.23 and 4 at 3.30 Å)", "Hf3": "6 Ru (2 at 2.77 and 4 at 2.82 Å), 2 Pd at 2.85 Å and 6 Hf (2 at 3.22, 2 at 3.23 and 2 at 3.30 Å)", "Ru1": "8 Hf (4 at 2.77 and 4 at 2.82 Å) and 6 Ru (2 at 3.23 and 4 at 3.25 Å)", "Ru2": "8 Hf (2 at 2.80 and 6 at 2.82 Å), 4 Ru (2 at 3.23 and 2 at 3.25 Å) and 2 Pd at 3.27 Å", "Pd": "8 Hf (4 at 2.82 and 4 at 2.85 Å), 2 Pd at 3.23 Å and 4 Ru at 3.27 Å"}, "lowest_mixture_of_other_formulas": [{"formula": "HfRu", "space_group": "Pm-3m", "share_of_atoms": 0.75, "formation_energy_eV_per_atom": -0.864, "structure_is_from": "the Materials Project"}, {"formula": "HfPd", "space_group": "Cmcm", "share_of_atoms": 0.25, "formation_energy_eV_per_atom": -0.684, "structure_is_from": "the Materials Project"}], "energy_above_that_mixture_meV_per_atom": 57}, "notes_on_the_results": {"notes": ["No lower state came from starting with parallel or opposed spins."]}, "run_times": {"relaxation_and_ground_state": ["The learned potential PET-MAD, first guess at the structure, which DFT may not use (8 atoms): 11 s on 4 vCPUs (Intel Xeon).", "r²SCAN single point, 9 runs (8 atoms): from 11 s (224 k-points, light settings) to 36 s (616 k-points) on 4 vCPUs, summing to 3.2 min.", "r²SCAN single point, 5 runs (16 atoms, spin-polarised, light settings): from 11 s (120 k-points) to 19 s (135 k-points) on 16 vCPUs, summing to 86 s.", "r²SCAN relaxation (8 atoms, 288 k-points, 5 steps): 11 s on 16 vCPUs (AMD EPYC).", "r²SCAN single point with band energies (8 atoms, 324 k-points, bands at 269 k-points): 12 s on 16 vCPUs (Intel Xeon).", "r²SCAN single point with density of states (8 atoms, 180 k-points, 1,440-point k-mesh for the density of states): 14 s on 16 vCPUs (AMD EPYC).", "r²SCAN+SOC single point with density of states (8 atoms, 180 k-points, 1,440-point k-mesh for the density of states): 33 s on 16 vCPUs (AMD EPYC).", "Together these used 55 vCPU-minutes."]}}